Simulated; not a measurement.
{"formula": "Ag2TeO3", "space_group": "P2_1/c", "property": "point defect", "of": {"defect": "Fe on Te's site"}, "method": {"name": "r²SCAN supercell at one k-point, searched from several starting structures in PBEsol, corrected for its size, and set against HSE06's band edges", "program": "VASP 6.6.1, with our DFT code for the band edges and the permittivity, and pydefect 0.10.1 for the correction", "known_error": "Twenty-nine levels of Ti to Cu, nearly all in tetrahedral semiconductors, were 0.2 eV from measured ones on average, but both in gaps of over 3.5 eV were 0.8 too high; formation energies were 0.5 eV off for Schottky and Frenkel pairs, nearly all in halides, and a like calculation of neutral oxygen vacancies was 0.8 eV off."}, "notes": ["Charges from +2 to −4 were calculated, in a supercell of 96 atoms whose images lie 11.8 Å apart. There, at one mean-value k-point, away from Γ, VASP relaxed 37 defect structures with PBEsol, and then, with r²SCAN, the best at each charge that the defect held. A relaxation stops, often at its first step in the second functional, once it is predicted to gain under 4 meV more in the first or 8 meV in the second, and that gain is counted. One that runs out of steps may have up to 50 meV left. The size correction (after Kumagai and Oba) uses a static permittivity of 10.0 to 13.6 by axis.", "The band edges are HSE06's, by our DFT code, 3.1 eV apart. Aligned by the mean electrostatic potential, HSE06's valence-band top lies 0.80 eV below r²SCAN's, and its conduction-band bottom 0.32 eV above r²SCAN's, whose gap is 2.00 eV with the supercell's settings. These values leave out spin–orbit coupling, which narrows the ground state's gap by 0.03 eV. Unless it is said below, a deep level stays put while those edges move, so its depth changes by that edge's shift.", "Only the nearest neighbours are listed, so longer bonds may be left out.", "The remaining notes are on the crystal's structure and ground state.", "r²SCAN puts Cu's and Ag's filled d levels too high, so such a compound's gap is typically 0.8 to 1.5 eV too narrow, and can close."], "caution": "Some of these results are doubtful; see the notes after them.", "values": {"stable_charges": null, "transition_levels": null, "formation_energy_with_fermi_level_at_valence_band_top_eV": null, "formation_energy_with_fermi_level_in_mid_gap_eV": null}, "structure": {"cell": {"a": 4.912, "b": 10.467, "c": 7.149, "beta": 93.43}, "sites": [["Ag", "4e", 0.2635, 0.0737, 0.3861], ["Ag", "4e", 0.2625, 0.7521, 0.8867], ["Te", "4e", 0.2427, 0.0978, 0.8642], ["O", "4e", 0.1409, 0.611, 0.6277], ["O", "4e", 0.2424, 0.531, 0.1799], ["O", "4e", 0.2753, 0.2377, 0.6997]], "relaxed_in": "r²SCAN", "starting_structure": "a measured one from the Crystallography Open Database"}, "ground_state": {"method": "r²SCAN", "program": "our DFT code", "energy_above_hull_meV_per_atom": 32, "magnetic_order": "none"}, "notes_on_the_results": {"notes": ["The defect's levels aren't settled, since at a charge of −4 the whole cell rearranged. Started from the same rearrangement, the perfect supercell gains nothing that matters in PBEsol, so the rearrangement is the defect's own, and reaches too far for this cell.", "The study goes on without counting those runs of the defect, so none of the numbers below is settled. As the Fermi level rises through the gap, the defect's charge goes from +1 to 0, then −1, then −2. (+1/0) lies 0.62 eV above the valence-band top and 2.50 eV below the conduction-band bottom. (0/−1) lies 1.58 eV above the valence-band top and 1.54 eV below the conduction-band bottom. (−1/−2) lies 2.16 eV above the valence-band top and 0.96 eV below the conduction-band bottom.", "At a charge of −2, with four unpaired electrons and 84% of the atoms' spin on one Fe, it has 3 O at 1.82 to 1.88 Å, where Te had 3 O at 1.89 Å, and lies 0.9 Å off the site, and one O atom has moved 1.3 Å off its site. At a charge of −1, with five unpaired electrons and 82% of the atoms' spin on one Fe, it has 3 O at 1.82 to 1.88 Å, where Te had 3 O at 1.89 Å, and lies 0.5 Å off the site, and one O atom has moved 0.9 Å towards the defect's site. At a charge of 0, with two unpaired electrons and 87% of the atoms' spin on one Fe, it has 3 O at 1.67 to 1.70 Å, where Te had 3 O at 1.89 Å, and lies 0.8 Å off the site. At a charge of +1, with one unpaired electron and 64% of the atoms' spin on one Fe, it has 3 O at 1.67 Å, where Te had 3 O at 1.89 Å, and lies 0.8 Å off the site, and one O atom has moved 0.9 Å off its site.", "Formation energy, not settled: 2.67 eV with the Fermi level in mid-gap (2.05 eV at the valence-band top and 0.18 eV at the conduction-band bottom), with chemical potentials, counted from the elements at 0 K, of −3.16 eV for Fe and −1.50 eV for Te, in equilibrium with solid TeO₂ from the Materials Project, solid Ag₁₃O₆Te (structure by analogy), solid AgTeO₃ from the Materials Project and solid Fe₂TeO₆ from the Materials Project. By these energies the crystal can't form from O₂ at 1000 K and 1 bar (−1.10 eV for O), so, of the growths that its competing phases allow, the one that needs the least of that gas is taken, whether or not it is the best. These energies put the crystal 32 meV per atom above its competing phases of other formulas, so it is taken as level with them, which narrows the chemical potentials' range or fixes them.", "At a charge of −2 the defect can capture a hole from the valence-band top, which frees 2.16 eV. Its luminescence isn't settled, since its levels aren't, so these numbers are only for information. The atoms then move, by 16.5 amu^½ Å in mass-weighted distance, and give 0.80 eV to phonons, so the emission peaks at 1.36 eV. Of that relaxation, 0.16 eV is the correction for the cell's size, mostly for the ions' polarisation beyond it. The motion and its forces are only those within the cell. By the forces that set off that motion, the phonons' mean energy is 24 meV, and so the Huang–Rhys factor is 33. That makes the band 0.33 eV wide at half its height in the cold, and 0.50 eV at 300 K. The two states' parabolas cross 0.57 eV up, which is the classical barrier to capture without light. Any error in HSE06's gap passes into these energies.", "At a charge of +2, −3 and −4 at least one starting structure didn't settle, or rearranged the whole cell, and is left out. Where Fe has a partly filled d or f shell, its levels are less sure, since r²SCAN misplaces such a shell. The spin isn't settled, since with four unpaired electrons the charge of 0 lies only about 0.11 eV higher than with two.", "These further numbers aren't settled. Another state at a charge of −4 isn't counted, since the whole cell rearranged. If it is counted, then by r²SCAN's own states, at +2, +1, 0, −1, −2, −3 and −4, the uncounted state at a charge of −4 misses being stable by 1.58 eV."]}, "run_times": {"this_property": ["Our DFT code, r²SCAN single point (24 atoms, 36 k-points): 12 s on 4 vCPUs (AMD EPYC 9R45).", "Our DFT code, HSE06 single point with band energies (24 atoms, 45 k-points, bands at 1 k-point): 5.6 min on 16 vCPUs (AMD EPYC).", "Our DFT code, r²SCAN single point with band energies (24 atoms, 72 k-points, bands at 4 k-points): 14 s on 16 vCPUs (AMD EPYC).", "Our DFT code, r²SCAN DFPT Γ-point phonons, permittivity and Born charges with their ground state (24 atoms, 48 k-points, further k-points of its own for the field's response): 2.0 min on 16 vCPUs (Intel Xeon).", "pydefect, finite-size charge corrections, 43 runs: 2 to 3 s each on 4 vCPUs (AMD EPYC), summing to 97 s.", "Its runs, timed or not, include those on the perfect crystal, and any on an element, but not those behind its hull of competing phases."]}}